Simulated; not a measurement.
{"formula": "Sr4Hf3SnO12", "space_group": "P-1", "property": "point defect", "of": {"defect": "O vacancy", "site": ["O", "2i", 0.4323, 0.5134, 0.749]}, "method": {"name": "HSE06 supercell at one k-point, with the atoms held where r²SCAN left them after a search in PBEsol, and corrected for its size", "program": "VASP 6.6.1, with our DFT code for the band gap and the permittivities, and pydefect 0.10.1 for the correction", "known_error": "Seven anion vacancies' levels were 0.5 eV from measured ones on average."}, "notes": ["VASP then ran HSE06 on three of the defect's structures and on the perfect cell, with the atoms held. Those are the states that were stable in r²SCAN or might become so, and the hybrid hasn't tested any other charge. The valence-band top is the perfect cell's highest level, moved by r²SCAN's step from its k-point to the true top, and the gap of 5.9 eV is HSE06's by our DFT code. These values leave out spin–orbit coupling, which hardly changes the ground state's gap.", "The remaining notes are on the crystal's structure and ground state.", "The gap in r²SCAN is typically 20 to 30% too narrow, by our tests."], "caution": "Some of these results are doubtful; see the notes after them.", "structure": {"cell": {"a": 5.757, "b": 5.779, "c": 8.146, "alpha": 90.03, "beta": 90.02, "gamma": 90.03}, "sites": [["Sr", "2i", 0.0061, 0.5249, 0.2511], ["Sr", "2i", 0.4955, 0.0256, 0.2514], ["Hf", "1a", 0, 0, 0], ["Hf", "1b", 0, 0, 0.5], ["Hf", "1e", 0.5, 0.5, 0], ["Sn", "1h", 0.5, 0.5, 0.5], ["O", "2i", 0.0668, 0.0145, 0.7498], ["O", "2i", 0.215, 0.285, 0.035], ["O", "2i", 0.2227, 0.2787, 0.4638], ["O", "2i", 0.2792, 0.7775, 0.4647], ["O", "2i", 0.2851, 0.7848, 0.0346], ["O", "2i", 0.4323, 0.5134, 0.749]], "relaxed_in": "r²SCAN", "starting_structure": "a guess, made by putting other elements into another crystal's structure, and relaxing or resizing it with learned potentials"}, "values": {"host_band_gap_eV": 5.93, "stable_charges": [2, 0], "further_charges_may_be_stable": true, "transition_levels": [{"charges": "+2/0", "above_valence_band_eV": 2.99, "below_conduction_band_eV": 2.94}]}, "ground_state": {"method": "r²SCAN", "program": "our DFT code", "energy_above_hull_meV_per_atom": 0, "magnetic_order": "none"}, "notes_on_the_results": {"notes": ["Charges from +2 to 0 were calculated, in a supercell of 80 atoms whose images lie 11.5 Å apart. There, at one mean-value k-point, away from Γ, VASP relaxed eight defect structures with PBEsol, and then, with r²SCAN, the best at each charge that the defect held. A relaxation stops, often at its first step in the second functional, once it is predicted to gain under 4 meV more in the first or 8 meV in the second, and that gain is counted. One that runs out of steps may have up to 50 meV left. The size correction (after Kumagai and Oba) uses a static permittivity of 23 to 28 by axis. Of three sites it is on the one that is lowest at a charge of +2, by 0.09 and 0.09 eV in PBEsol. Its other charges were started only there, and on another site its levels may differ. Of the six sites that O has, only three were calculated.", "As the Fermi level rises through the gap, the defect's charge goes from +2 to 0. (+2/0) lies 2.99 eV above the valence-band top and 2.94 eV below the conduction-band bottom. It takes more than one electron at once, but there the charge +1 lies 0.01 eV higher, so near that a negative U isn't shown. No negative state was found to be stable in the gap.", "Counting from the valence-band top, the study from r²SCAN's energies, in the same gap, has (+2/+1) at 2.92 eV; (+1/0) at 2.98 eV.", "At a charge of +2, its nearest Sn (at first 2.07 Å away) moves about 0.2 Å outwards, and its nearest Hf (at first 2.08 Å away) moves about 0.25 Å outwards. At a charge of 0, its nearest Sn (at first 2.07 Å away) moves about 0.25 Å inwards, and its nearest Hf (at first 2.08 Å away) moves about 0.1 Å outwards.", "No run was made at a negative charge, since the search stops where PBEsol shows no level of the defect's own for more electrons, so such a state isn't ruled out.", "HSE06 often makes so wide a gap too narrow, by a few tenths of an eV or, in the widest, by over 2 eV, so levels may lie further from one edge or both than is given, and one just inside the true gap may be missed."]}, "run_times": {"this_property": ["Our DFT code, r²SCAN single point (20 atoms, 36 k-points): 15 s on 4 vCPUs (Intel Xeon).", "Our DFT code, HSE06 single point with band energies (20 atoms, 24 k-points, bands at 2 k-points): 1.9 min on 16 vCPUs (AMD EPYC).", "Our DFT code, r²SCAN single point with band energies (20 atoms, 64 k-points, bands at 4 k-points): 11 s on 16 vCPUs (AMD EPYC).", "Our DFT code, r²SCAN DFPT Γ-point phonons, permittivity and Born charges with their ground state (20 atoms, 36 k-points, further k-points of its own for the field's response): 65 s on 16 vCPUs (AMD EPYC).", "pydefect, finite-size charge corrections, 10 runs: 2 to 3 s each on 4 vCPUs (AMD EPYC), summing to 23 s.", "Its runs, timed or not, include those on the perfect crystal, and the semilocal search for the defect's structures."]}}